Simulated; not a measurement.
{"formula": "La2CuGa3", "space_group": "P-6m2", "property": "relaxed structure and formation energy", "method": {"name": "r²SCAN", "program": "dft", "known_error": "On alloys and other crystals with few anions or none in our tests, it missed measured formation enthalpies by 0.05 eV per atom and volumes by 1.5% on average. Its competing phases and elements may have used any of our builds. Put on one zero, their energies agreed within 0.13 meV per atom in nine of ten, but about one magnetic run in fifty ended in another state."}, "notes": ["A learned potential took the relaxation's first steps, and DFT finished it. No distortion of lower symmetry was looked for, except any that an order of spins or orbitals brings, so the crystal may be unstable against one.", "The hull is built from a list of measured and predicted phases of these elements, in the same method. Most of those were relaxed by a learned potential and then loosely by DFT, which in a few left the potential's cell as it was.", "In our tests the cohesive energies of 22 transition metals missed by 0.4 eV per atom on average, and a compound carries its elements' errors in proportion.", "The states at the Fermi level are averaged over about 0.1 eV.", "A label such as Ga1 counts that element's sites, in the structure's order.", "The formation energy is relative to double hcp La, fcc Cu and α-Ga."], "values": {"formation_energy_eV_per_atom": -0.637, "energy_above_hull_meV_per_atom": 27, "cohesive_energy_eV_per_atom": 4.02, "band_gap_eV": 0.0, "states_at_fermi_level_per_eV_per_atom": 0.74, "unenhanced_sommerfeld_coefficient_mJ_per_K2_per_mol_of_atoms": 1.74, "density_g_per_cm3": 6.55, "volume_Å3_per_atom": 23.27, "magnetic_order": "none", "dimensions_of_bonding": 3, "is_polar": false, "nearest_neighbours_Å": {"Cu–Ga": 2.48, "Ga–Ga": 2.48, "La–Cu": 3.23}, "neighbours": {"La": "3 Cu at 3.23 Å and 9 Ga (3 at 3.23 and 6 at 3.38 Å)", "Cu": "3 Ga at 2.48 Å and 6 La at 3.23 Å", "Ga1": "3 Ga at 2.48 Å and 6 La at 3.38 Å", "Ga2": "3 Cu at 2.48 Å and 6 La at 3.23 Å", "Ga3": "3 Ga at 2.48 Å and 6 La at 3.38 Å"}, "lowest_mixture_of_other_formulas": [{"formula": "LaGa2", "space_group": "P6/mmm", "share_of_atoms": 0.75, "formation_energy_eV_per_atom": -0.819, "structure_is_from": "the Materials Project"}, {"formula": "LaCu2", "space_group": "P6/mmm", "share_of_atoms": 0.25, "formation_energy_eV_per_atom": -0.195, "structure_is_from": "the Materials Project"}], "energy_above_that_mixture_meV_per_atom": 27}, "structure": {"cell": {"a": 4.298, "c": 8.726}, "sites": [["La", "2g", 0, 0, 0.2378], ["Cu", "1c", "1/3", "2/3", 0], ["Ga", "1d", "1/3", "2/3", 0.5], ["Ga", "1e", "2/3", "1/3", 0], ["Ga", "1f", "2/3", "1/3", 0.5]], "relaxed_in": "r²SCAN", "before_relaxation": {"source": "a guess, made by putting other elements into another crystal's structure, and relaxing or resizing it with learned potentials", "space_group": "P3m1", "cell": {"a": 4.353, "c": 8.422}, "sites": [["La", "1a", 0, 0, 0], ["La", "1a", 0, 0, 0.4815], ["Cu", "1b", "1/3", "2/3", 0.2384], ["Ga", "1b", "1/3", "2/3", 0.761], ["Ga", "1c", "2/3", "1/3", 0.2448], ["Ga", "1c", "2/3", "1/3", 0.7215]]}}, "notes_on_the_results": {"notes": ["The crystal's relaxation began in space group P3m1 with 6 atoms in the primitive cell, and ended within 0.03 Å of the higher symmetry of space group P-6m2.", "Another structure of this formula, one built by analogy with a form of Sm₂CuGa₃, in space group P3m1, lies 1 meV per atom above the crystal, which counts as a tie, and has nearly the same volume.", "No lower state came from starting with parallel or opposed spins."]}, "run_times": {"relaxation_and_ground_state": ["The learned potential PET-MAD, first guess at the structure, which DFT may not use (6 atoms): 8 s on 4 vCPUs (AMD EPYC).", "r²SCAN single point, 9 runs: from 7 s (6 atoms, 243 k-points, light settings) to 24 s (12 atoms, 128 k-points, spin-polarised, light settings) on 4 vCPUs (AMD EPYC), summing to 2.0 min.", "r²SCAN single point, 2 runs (12 atoms, 128 k-points, spin-polarised, light settings): 19 to 24 s each on 16 vCPUs (Intel Xeon).", "r²SCAN relaxation, 3 runs (6 atoms, 8 steps): from 21 s to 34 s (both of those: 375 k-points, spin-polarised) on 16 vCPUs, summing to 78 s.", "r²SCAN relaxation (6 atoms, 375 k-points, 4 steps): 22 s on 4 vCPUs (AMD EPYC).", "r²SCAN single point with band energies (6 atoms, 405 k-points, bands at 208 k-points): 22 s on 4 vCPUs (AMD EPYC).", "Together these used 44 vCPU-minutes."]}}